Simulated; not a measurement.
{"formula": "CsPbI3", "space_group": "Pnma", "property": "the gap in a hybrid whose exact exchange follows the crystal's screening at every distance", "method": {"name": "a range-separated dielectric-dependent hybrid, starting from the crystal as relaxed in r²SCAN+rVV10", "program": "dft", "run_in": "DD-RSH-CAM with spin–orbit coupling", "in_general": "DD-RSH-CAM (Chen et al., 2018, Phys. Rev. Materials 2, 073803) has full exact exchange at short range, and at long range a share 1/ε∞, by r²SCAN. Elements beyond Ni bring spin–orbit coupling, except beside some lanthanides. Zero-point motion is omitted. On 37 semiconductors without O or Cu, at measured cells, its mean error was 0.16 eV, and plain HSE06's 0.22. Many oxides' gaps are 0.5 to 1 eV too wide. The DFT code gives the permittivity, the screening and the levels. Our own scripts fit the range, and find the band edges, taking levels between the k-mesh's points from a like hybrid of shorter range.", "caveats": ["Two forms have this group. This is the yellow one, and the black perovskite is calculated apart."]}, "values": {"band_gap_by_DD-RSH-CAM_in_eV": 3.24, "excess_of_the_least_direct_gap_over_the_band_gap_by_DD-RSH-CAM_in_eV": 0.04, "electronic_permittivity_by_r²SCAN": 4.52, "inverse_range_of_the_screening_in_Å⁻¹": 1.12}, "structure": {"cell": {"a": 10.448, "b": 4.789, "c": 17.746}, "sites": [["Cs", "4c", 0.0836, 0.25, 0.1715], ["Pb", "4c", 0.3396, 0.25, 0.9391], ["I", "4c", 0.1999, 0.25, 0.7862], ["I", "4c", 0.3385, 0.25, 0.5022], ["I", "4c", 0.4669, 0.25, 0.1142]], "relaxed_in": "r²SCAN+rVV10", "starting_structure": "a measured one from the Crystallography Open Database"}, "notes_on_the_results": {"notes": ["The DFT code calculated the crystal as relaxed in r²SCAN+rVV10, with no atom moved, and made its orbitals self-consistent in the dielectric-dependent hybrid DD-RSH-CAM. Here its share of exact exchange falls from 100% at short range to 22.1% at long range, and the rest is PBE's. The share is half way down when two electrons are 0.43 Å apart.", "The share at long range is the inverse of the electronic permittivity, which by perturbation theory in r²SCAN is 4.52, the mean of the principal values 4.33, 4.34 and 4.91.", "The inverse range, μ = 1.12 Å⁻¹, is fitted to the screening, as calculated at 2026 wavevectors in the random-phase approximation on r²SCAN's bands.", "Band gap in DD-RSH-CAM, with spin–orbit coupling: 3.24 eV, indirect, from a point near k = (0, 0.17, 0) to a point near k = (0.39, 0, 0). The least direct gap is 3.29 eV, at a point near k = (0.39, 0, 0). Without the coupling the band gap is 3.90 eV. The change that the coupling makes was found on a coarser k-mesh. Here k is in the reciprocal axes of the conventional cell."]}, "run_times": {"this_calculation": ["r²SCAN DFPT permittivity and Born charges with their ground state (20 atoms, 16 k-points, further k-points of its own for the field's response): 38 s on 16 vCPUs (AMD EPYC).", "RPA@r²SCAN dielectric matrix at one q-point with its ground state (20 atoms, 2 k-points, 3,704 empty bands, 100 eV screening cutoff): 13 min on 16 vCPUs (Intel Xeon).", "DD-RSH-CAM single point, 2 runs (20 atoms): 2.2 min (6 k-points) and 3.6 min (10 k-points) on 32 vCPUs.", "DD-RSH-CAM's screened stand-in single point with band energies, 2 runs (20 atoms, bands at 9 k-points): 7.5 min (6 k-points) and 8.7 min (10 k-points) on 32 vCPUs (Intel Xeon).", "r²SCAN+SOC single point with band energies (20 atoms, 8 k-points, with a search for the band edges over many further k-points): 30 s on 16 vCPUs (Intel Xeon).", "DD-RSH-CAM+SOC single point (20 atoms, 6 k-points): 18 min on 32 vCPUs (AMD EPYC).", "DD-RSH-CAM's screened stand-in+SOC single point with band energies (20 atoms, 6 k-points, bands at 4 k-points): 19 min on 32 vCPUs (AMD EPYC).", "Together these used 35 vCPU-hours."]}}